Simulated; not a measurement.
{"formula": "Mg2C3", "space_group": "C2/m", "property": "point defect", "of": {"defect": "Mg vacancy"}, "method": {"name": "r²SCAN supercell at one k-point, searched from several starting structures in PBEsol, corrected for its size, and set against HSE06's band edges", "program": "VASP 6.6.1, with our DFT code for the band edges and the permittivity, and pydefect 0.10.1 for the correction", "known_error": "This sort of defect wasn't checked systematically, but donors' levels deeper than 0.1 eV were 0.4 eV from measured ones on average, and anion vacancies' 0.6 eV; formation energies were 0.5 eV off for Schottky and Frenkel pairs, nearly all in halides, and a like calculation of neutral oxygen vacancies was 0.8 eV off."}, "notes": ["Charges from +2 to −2 were calculated, in a supercell of 80 atoms whose images lie 9.6 Å apart. There, at one mean-value k-point, away from Γ, VASP relaxed ten defect structures with PBEsol, and then, with r²SCAN, the best at each charge that the defect held. A relaxation stops, often at its first step in the second functional, once it is predicted to gain under 4 meV more in the first or 8 meV in the second, and that gain is counted. One that runs out of steps may have up to 50 meV left. The size correction (after Kumagai and Oba) uses a static permittivity of 13 to 20 by axis.", "The remaining notes are on the crystal's structure and ground state.", "The gap in r²SCAN is typically 20 to 30% too narrow, by our tests."], "caution": "Some of these results are doubtful; see the notes after them.", "values": {"host_band_gap_eV": 2.3, "stable_charges": [-1, -2], "further_charges_may_be_stable": true, "transition_levels": [{"charges": "-1/-2", "above_valence_band_eV": null, "below_conduction_band_eV": null}], "formation_energy_with_fermi_level_at_valence_band_top_eV": {"-1": null, "-2": 4.4}, "formation_energy_with_fermi_level_in_mid_gap_eV": 2.1, "growth_for_these_energies": {"favours_the_defect": "most", "chemical_potentials_from_elements_at_0_K_eV": {"Mg": 0.0}, "in_equilibrium_with": ["the phases into which the crystal would decompose, in its place", "elemental C"]}}, "structure": {"cell": {"a": 4.773, "b": 4.678, "c": 5.012, "beta": 104.31}, "sites": [["Mg", "4i", 0.3083, 0, 0.6984], ["C", "2a", 0, 0, 0], ["C", "4i", 0.1957, 0, 0.2386]], "relaxed_in": "r²SCAN", "starting_structure": "a calculated one from the Materials Cloud three-dimensional crystals database, as copied in the data set Massive Atomic Diversity"}, "ground_state": {"method": "r²SCAN", "program": "our DFT code", "energy_above_hull_meV_per_atom": 112, "magnetic_order": "none"}, "notes_on_the_results": {"notes": ["Aligned by the mean electrostatic potential, HSE06's valence-band top lies 0.40 eV below r²SCAN's, and its conduction-band bottom 0.03 eV above r²SCAN's, whose gap is 1.87 eV with the supercell's settings. Unless it is said below, a deep level stays put while those edges move, so its depth changes by that edge's shift.", "The level (−1/−2) isn't settled: at a charge of −1, its hole might trap itself in so polar a crystal, and no distortion that would trap it was calculated. At a charge of 0 the hole has a wide orbital made of the band's own states, so that hole's energy is counted from the valence-band top, and moves with it from r²SCAN to HSE06.", "At a charge of 0, its 6 nearest C (at first 2.23 to 2.50 Å away) move by up to 0.2 Å outwards. At a charge of −2, its 6 nearest C (at first 2.23 to 2.50 Å away) move by up to 0.2 Å outwards.", "These energies put the crystal 112 meV per atom above its competing phases of other formulas, so it is taken as level with them, which narrows the chemical potentials' range or fixes them.", "These further numbers aren't settled. A state at a charge of −1 isn't counted, since a carrier might trap itself more deeply. If it is counted, then by r²SCAN's own states, at 0, −1 and −2, (−1/−2) lies 0.33 eV above the valence-band top. A carrier in a wide orbital is counted from its band edge there, and moves with it from r²SCAN to HSE06. The energy of so spread a hole depends on the cell. At its one k-point, the perfect crystal's highest filled level lies 0.24 eV below the valence-band top.", "Whether a charge more positive than −1 is stable isn't known, since that turns on an energy that this method can't give.", "These numbers aren't settled, and are only for information. With the Fermi level at the valence-band top, the formation energy came out at 4.12 eV at a charge of 0 and 4.15 eV or less at −1. A bound isn't a run's energy, but that of the next charge with a weakly bound carrier added.", "With the Fermi level less than 0.10 eV below the conduction-band bottom its energy is below zero, so it would form until it had pushed the Fermi level back. No growth is in equilibrium with so unstable a crystal. Its own atoms' chemical potentials are on average 0.11 eV higher than those that are used, and one element's may be several times that, which would shift the formation energies, but not the levels.", "The remaining notes are on the crystal's structure and ground state.", "Another structure of this formula, one from the Materials Project in space group Pnnm, lies 53 meV per atom below the crystal."]}, "run_times": {"this_property": ["Our DFT code, r²SCAN single point (5 atoms, 192 k-points): 5 s on 4 vCPUs (AMD EPYC).", "Our DFT code, HSE06 single point with band energies (5 atoms, 192 k-points, bands at 5 k-points): 20 s on 16 vCPUs (AMD EPYC).", "Our DFT code, r²SCAN single point with band energies (5 atoms, 405 k-points, bands at 4 k-points): 7 s on 4 vCPUs (AMD EPYC).", "Our DFT code, r²SCAN DFPT Γ-point phonons, permittivity and Born charges with their ground state (5 atoms, 288 k-points, further k-points of its own for the field's response): 14 s on 16 vCPUs (AMD EPYC).", "pydefect, finite-size charge corrections, 10 runs: 2 to 3 s each on 4 vCPUs (AMD EPYC), summing to 29 s.", "Its runs, timed or not, include those on the perfect crystal, and any on an element, but not those behind its hull of competing phases."]}}